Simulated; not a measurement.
{"material": "amorphous SiO₂/largely crystalline HfO₂ with an oxide layer of 50% Sm and 50% Sr", "family": "dipole layers between amorphous silica and largely crystalline hafnia", "design": {"dopant": "Sm", "codopant": "Sr", "share": 50}, "added_cations_1e14_per_cm2": {"Sm": 3.63, "Sr": 3.63}, "method": "Learned potentials made this structure. NEP89 quenched the two films, and PET-MAD relaxed them, and then, with every mass set to 25 u, melted the middle of the stack at 5000 K, held it at 3200 K for 4.5 ps, cooled it to 1400 K in 9 ps and then to 100 K, and relaxed it. r²SCAN in our DFT code at 500 eV (PAW, Γ point, dipole correction) then relaxed it for up to 12 steps, towards 0.12 eV/Å. Atoms tagged 0 stayed where the potentials put them, and those tagged 2 moved as one body. The undoped stacks' and crystalline oxides' values were calculated beforehand in our DFT code, with the same PAW files. A threshold shift is the vacuum step of a blank, which is the same stack with a layer of HfO₂, less this stack's. The learned potential is poor for open 4f shells, so it melted Y in place of Sm, and only the DFT relaxation tells the two apart. There Sm is trivalent, with its 4f electrons held in the core, so their levels are left out of the gap.", "check_against_measurements": "This method missed its check: for six elements, differences between mean shifts were 0.32 V off, where 0.25 was allowed and predicting no change gives 0.44. That supports a large change's direction, and not its size. The other quantities are unchecked. No measured shift was compared for Sm. Measured with Sr alone, in other stacks: the most negative of five caps of unknown dose (Kirsch et al., Applied Physics Letters, 2008), whose shifts were 0.25 to 0.6 V in size (Sivasubramani et al., VLSI Symposium 2007).", "limits": "There is no silicon channel, gate metal or fixed charge, and the layer was put at the interface by hand. The potentials have no explicit long-range electrostatics. PET-MAD's energies favour large dipoles more than r²SCAN's do, so it probably exaggerates differences between layers. The slab's free faces can set its gap. The melt's height is fixed by an assumed volume for each oxide, which the added thickness mostly repeats.", "note": "This is one small glass. Its step scatters from glass to glass by 0.6 to 1.2 V, depending on the layer, so only the mean of many is a prediction. A state's shares are as our DFT code divides it among the atoms, and another division would give other shares.", "caution": "Some of these results are doubtful; see the notes after them.", "zero_of_the_shifts": "The blank only adds HfO₂ to HfO₂, which should shift nothing, yet its vacuum step lies 0.26 ± 0.05 V from that of the stack with no layer, for an unknown cause. So the zero of these shifts is unsure by about that much, and those from the blank were mostly more negative than the measured ones.", "threshold_shift_of_all_cells_V": {"mean": -0.923, "standard_error": 0.067, "cells": 128, "mean_from_the_stack_with_no_layer": -0.659}, "r2SCAN": {"vacuum_step_hafnia_less_silica_eV": -1.686, "slab_gap_eV": 3.271, "highest_filled_state_shares": {"Si": 0.04, "O": 0.95, "Hf": 0.0, "Sr": 0.01, "Sm": 0.0}, "lowest_empty_state_shares": {"Si": 0.0, "O": 0.46, "Hf": 0.54, "Sr": 0.0, "Sm": 0.01}, "threshold_shift_V": -0.227, "largest_force_left_eV_per_angstrom": 0.101, "dopants": {"Sm": {"effective_coordination_number": 5.35, "oxygen_bond_angstrom": 2.351, "share_of_its_oxygens_on_Si": 0.41, "share_of_its_oxygens_on_Hf": 0.68}, "Sr": {"effective_coordination_number": 4.9, "oxygen_bond_angstrom": 2.502, "share_of_its_oxygens_on_Si": 0.52, "share_of_its_oxygens_on_Hf": 0.48}}, "Si_O_Si_bridges": 41, "oxygens_on_one_Si": 14, "O_O_bonds": 0}, "structure_from_the_learned_potentials": {"cell_angstrom": [10.5, 10.5, 29.0], "elements": "Si Si O O O O Si Si O Si Si Si O O Si O O O O O Si Si Si O Si Si O O Si Si O Si O O O O O Si Si O O O O O O O O O O O Si O Si O O O Si O O O Si O O O O O O O O Si Si O O O O O O O O Hf Hf O Hf Hf O O Hf O O Hf Hf O O O Hf O O O O O O O Hf O O Hf Hf Hf Hf O O Hf Hf O O O Hf Hf O O O O O O Hf O O Hf Hf O O O O Hf O O Hf O O O Hf O Hf O O O O O O Sr Sm Sr O O Sr Sm Sm O O O Sr Sm", "tags": "010100010111011111010101011000001110111100011011101101011010000110011010122222112222222112211212121211111112222112212221112122121212211111221111111111111111111111", "positions_angstrom": [[0.085, 1.847, 6.158], [0.983, 7.966, 9.152], [5.733, 1.923, 8.82], [0.25, 6.194, 12.402], [9.48, 2.924, 5.527], [9.494, 8.159, 6.098], [8.336, 3.964, 6.154], [3.324, 9.969, 12.604], [6.788, 7.422, 5.868], [2.98, 3.865, 11.072], [6.843, 2.243, 9.926], [5.016, 2.144, 12.478], [6.843, 3.628, 5.579], [2.567, 7.094, 12.973], [4.366, 7.883, 16.356], [3.653, 3.411, 9.659], [6.437, 9.302, 11.123], [5.659, 0.744, 16.404], [8.656, 5.58, 6.049], [8.098, 8.095, 12.88], [0.212, 9.227, 6.449], [8.522, 4.329, 10.736], [4.4, 2.756, 8.425], [9.46, 2.303, 14.805], [8.275, 7.118, 6.53], [8.854, 7.14, 9.565], [1.791, 10.06, 12.955], [4.267, 8.167, 5.087], [3.259, 9.254, 5.837], [3.869, 7.798, 8.205], [1.657, 8.867, 5.726], [5.261, 3.991, 5.84], [3.649, 2.16, 15.416], [8.34, 5.952, 10.573], [8.622, 0.055, 12.164], [4.216, 2.88, 5.215], [4.313, 3.558, 12.135], [5.249, 2.102, 15.567], [5.08, 8.457, 10.919], [1.311, 7.963, 10.776], [1.594, 2.156, 5.609], [10.28, 0.24, 5.962], [2.362, 7.375, 8.633], [4.918, 7.882, 9.432], [3.894, 1.016, 12.624], [8.092, 7.309, 8.15], [8.286, 1.658, 9.406], [2.612, 5.462, 10.992], [7.072, 3.831, 10.121], [3.715, 9.208, 7.407], [4.117, 7.396, 13.373], [8.8, 8.534, 10.376], [5.203, 6.975, 5.766], [5.086, 7.21, 12.025], [8.313, 3.641, 7.734], [5.862, 2.077, 13.932], [7.977, 9.144, 11.683], [0.012, 2.103, 7.759], [10.354, 6.809, 9.061], [4.516, 6.73, 7.205], [3.172, 1.799, 5.886], [5.078, 5.465, 5.14], [3.427, 1.845, 7.497], [8.484, 3.785, 12.254], [9.753, 3.741, 9.84], [3.462, 0.288, 5.329], [4.916, 3.97, 7.452], [4.606, 6.395, 14.546], [6.279, 1.779, 11.448], [9.313, 2.744, 8.628], [1.613, 6.56, 11.703], [0.502, 9.185, 8.068], [1.401, 3.739, 15.177], [4.34, 4.353, 22.101], [1.864, 2.598, 23.858], [4.672, 6.103, 23.912], [9.922, 2.596, 23.913], [1.864, 6.1, 23.859], [8.415, 9.621, 20.289], [5.543, 3.559, 20.259], [3.23, 9.6, 22.385], [7.112, 9.602, 23.857], [5.818, 7.849, 23.487], [0.566, 4.345, 23.488], [4.34, 0.851, 22.101], [1.812, 7.851, 21.9], [0.565, 7.847, 23.487], [0.307, 8.468, 15.859], [5.639, 1.701, 19.457], [0.568, 0.846, 23.488], [8.48, 9.599, 22.385], [5.974, 4.629, 18.854], [1.759, 7.968, 18.242], [9.592, 0.848, 22.1], [2.049, 2.439, 16.64], [7.063, 7.846, 21.9], [8.326, 10.286, 15.383], [1.864, 9.598, 23.858], [5.84, 3.448, 16.168], [7.114, 6.102, 23.86], [8.146, 5.069, 15.186], [2.652, 0.955, 18.019], [1.958, 4.333, 19.634], [1.233, 0.694, 15.686], [3.514, 2.989, 20.258], [9.766, 0.818, 16.404], [7.303, 7.884, 19.704], [3.229, 6.102, 22.386], [5.815, 0.849, 23.488], [4.672, 9.599, 23.912], [7.11, 2.598, 23.857], [1.759, 9.431, 16.705], [7.038, 9.71, 16.745], [9.923, 6.097, 23.91], [1.812, 4.35, 21.902], [4.184, 6.537, 17.289], [8.479, 2.596, 22.386], [8.48, 6.097, 22.385], [4.67, 2.603, 23.913], [3.494, 9.559, 20.11], [0.391, 5.601, 19.213], [0.393, 3.096, 19.885], [9.59, 4.345, 22.101], [0.118, 10.083, 17.81], [3.23, 2.602, 22.385], [7.062, 0.849, 21.901], [8.124, 2.697, 20.231], [5.815, 4.351, 23.489], [9.79, 4.158, 15.882], [7.06, 4.351, 21.902], [3.114, 5.959, 20.24], [1.812, 0.852, 21.9], [9.591, 7.848, 22.098], [3.538, 7.603, 19.205], [5.493, 7.364, 19.482], [6.273, 9.816, 18.788], [4.356, 0.227, 18.745], [2.529, 4.119, 17.689], [4.341, 7.851, 22.099], [9.922, 9.597, 23.912], [7.479, 0.815, 19.634], [8.038, 7.987, 17.802], [9.321, 4.386, 19.529], [3.991, 9.115, 17.498], [8.355, 6.144, 20.214], [1.759, 3.001, 11.494], [3.781, 9.401, 11.14], [5.902, 8.212, 15.991], [8.696, 4.602, 17.676], [0.702, 0.7, 19.785], [2.479, 5.624, 15.831], [7.249, 5.962, 13.119], [2.913, 7.996, 15.612], [8.224, 0.817, 17.82], [1.388, 1.914, 13.41], [6.622, 5.254, 16.842], [10.224, 7.295, 17.689], [0.011, 2.579, 17.186], [4.227, 9.03, 13.618], [0.375, 5.811, 16.273], [10.492, 8.421, 13.471], [8.071, 1.802, 13.243]]}, "structure_after_r2SCAN": {"cell_angstrom": [10.5, 10.5, 29.0], "elements": "Si Si O O O O Si Si O Si Si Si O O Si O O O O O Si Si Si O Si Si O O Si Si O Si O O O O O Si Si O O O O O O O O O O O Si O Si O O O Si O O O Si O O O O O O O O Si Si O O O O O O O O Hf Hf O Hf Hf O O Hf O O Hf Hf O O O Hf O O O O O O O Hf O O Hf Hf Hf Hf O O Hf Hf O O O Hf Hf O O O O O O Hf O O Hf Hf O O O O Hf O O Hf O O O Hf O Hf O O O O O O Sr Sm Sr O O Sr Sm Sm O O O Sr Sm", "tags": "010100010111011111010101011000001110111100011011101101011010000110011010122222112222222112211212121211111112222112212221112122121212211111221111111111111111111111", "positions_angstrom": [[0.085, 1.847, 6.158], [1.015, 8.023, 9.166], [5.733, 1.923, 8.82], [0.409, 6.427, 12.507], [9.48, 2.924, 5.527], [9.494, 8.159, 6.098], [8.336, 3.964, 6.154], [3.325, 10.332, 12.466], [6.788, 7.422, 5.868], [3.051, 4.132, 11.003], [6.838, 2.32, 9.913], [5.018, 2.473, 12.449], [6.843, 3.628, 5.579], [2.708, 7.346, 13.039], [4.312, 8.758, 16.37], [3.705, 3.498, 9.647], [6.479, 9.586, 10.943], [5.485, 1.522, 16.502], [8.656, 5.58, 6.049], [8.02, 8.27, 12.774], [0.212, 9.227, 6.449], [8.515, 4.417, 10.679], [4.4, 2.756, 8.425], [9.433, 2.942, 14.755], [8.275, 7.118, 6.53], [8.876, 7.228, 9.551], [1.798, 10.403, 12.855], [4.267, 8.167, 5.087], [3.259, 9.254, 5.837], [3.869, 7.798, 8.205], [1.657, 8.867, 5.726], [5.261, 3.991, 5.84], [3.559, 2.889, 15.3], [8.348, 6.044, 10.544], [8.69, 0.185, 12.104], [4.216, 2.88, 5.215], [4.377, 3.904, 12.076], [5.149, 2.799, 15.504], [5.096, 8.77, 10.805], [1.384, 8.144, 10.779], [1.594, 2.156, 5.609], [10.28, 0.24, 5.962], [2.362, 7.375, 8.633], [4.916, 8.011, 9.408], [3.861, 1.384, 12.555], [8.092, 7.309, 8.15], [8.276, 1.693, 9.43], [2.736, 5.744, 10.973], [7.074, 3.914, 10.045], [3.715, 9.208, 7.407], [4.264, 7.802, 13.322], [8.818, 8.648, 10.314], [5.203, 6.975, 5.766], [5.126, 7.555, 11.937], [8.313, 3.641, 7.734], [5.795, 2.501, 13.929], [7.979, 9.323, 11.578], [0.012, 2.103, 7.759], [10.389, 6.865, 9.132], [4.516, 6.73, 7.205], [3.172, 1.799, 5.886], [5.078, 5.465, 5.14], [3.427, 1.845, 7.497], [8.459, 3.958, 12.211], [9.745, 3.786, 9.811], [3.462, 0.288, 5.329], [4.916, 3.97, 7.452], [4.82, 6.881, 14.517], [6.26, 1.97, 11.465], [9.313, 2.744, 8.628], [1.737, 6.791, 11.754], [0.502, 9.185, 8.068], [1.304, 4.414, 15.046], [4.333, 5.287, 21.988], [1.856, 3.532, 23.745], [4.665, 7.036, 23.799], [9.915, 3.529, 23.8], [1.856, 7.034, 23.746], [8.404, 10.537, 20.188], [5.557, 4.464, 20.149], [3.222, 10.533, 22.272], [7.105, 10.535, 23.744], [5.81, 8.782, 23.374], [0.559, 5.279, 23.375], [4.333, 1.784, 21.988], [1.805, 8.784, 21.787], [0.558, 8.78, 23.374], [0.291, 9.242, 15.676], [5.611, 2.605, 19.352], [0.561, 1.78, 23.375], [8.473, 10.532, 22.272], [5.96, 5.496, 18.72], [1.744, 8.764, 18.131], [9.585, 1.781, 21.987], [1.974, 3.236, 16.551], [7.055, 8.78, 21.787], [8.196, 11.075, 15.301], [1.856, 10.532, 23.745], [5.774, 4.166, 16.001], [7.107, 7.035, 23.747], [8.102, 5.722, 15.015], [2.59, 1.849, 17.99], [1.95, 5.207, 19.516], [1.193, 1.452, 15.648], [3.512, 3.902, 20.156], [9.709, 1.588, 16.344], [7.251, 8.784, 19.622], [3.222, 7.036, 22.272], [5.808, 1.783, 23.375], [4.664, 10.533, 23.799], [7.103, 3.532, 23.744], [1.702, 10.178, 16.572], [6.965, 10.5, 16.735], [9.916, 7.03, 23.797], [1.805, 5.283, 21.789], [4.152, 7.394, 17.251], [8.472, 3.53, 22.273], [8.473, 7.031, 22.272], [4.662, 3.536, 23.8], [3.47, 10.48, 20.018], [0.386, 6.46, 19.122], [0.375, 3.981, 19.783], [9.583, 5.279, 21.988], [0.062, 10.791, 17.718], [3.222, 3.535, 22.272], [7.055, 1.782, 21.788], [8.083, 3.609, 20.114], [5.808, 5.284, 23.376], [9.743, 4.893, 15.735], [7.053, 5.284, 21.789], [3.088, 6.848, 20.146], [1.805, 1.785, 21.787], [9.584, 8.782, 21.985], [3.485, 8.516, 19.162], [5.45, 8.256, 19.414], [6.228, 10.683, 18.771], [4.325, 1.158, 18.622], [2.467, 4.932, 17.563], [4.334, 8.785, 21.986], [9.915, 10.53, 23.799], [7.437, 1.712, 19.54], [7.931, 8.883, 17.696], [9.302, 5.275, 19.401], [3.928, 9.984, 17.446], [8.353, 7.063, 20.09], [1.786, 3.342, 11.424], [3.814, 9.754, 11.004], [5.824, 9.051, 15.922], [8.717, 5.52, 17.545], [0.658, 1.571, 19.656], [2.457, 6.378, 15.596], [7.118, 6.119, 12.898], [2.951, 8.792, 15.493], [8.168, 1.642, 17.723], [1.358, 2.361, 13.358], [6.468, 6.146, 16.576], [10.13, 8.069, 17.568], [-0.054, 3.333, 17.135], [4.305, 9.436, 13.447], [0.296, 6.592, 16.02], [10.454, 8.742, 13.322], [8.052, 1.95, 13.29]]}, "notes_on_the_results": {"known_limit": "Where our DFT code holds a lanthanide's 4f shell in the core, it uses pslibrary's PAW files with an added f projector. That projector was set by agreement with VASP, so a repeat in VASP isn't wholly independent. "}, "run_times": ["melt and quench of 2 cells with the learned potential PET-MAD, 64 runs (162 atoms): 2,085 to 5,682 s each on 4 vCPUs (AMD EPYC, Intel Xeon).", "r²SCAN relaxation in our DFT code, 128 runs (162 atoms): 158 to 825 s each on 16 vCPUs (AMD EPYC, Intel Xeon).", "HSE06 single point in our DFT code, 4 runs (162 atoms): 717 to 1,024 s each on 16 vCPUs (Intel Xeon)."]}